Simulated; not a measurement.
{"formula": "Mg6Sn2Ge", "space_group": "Immm", "property": "band gap", "method": {"name": "HSE06, without phonons or spin–orbit coupling, but for the values that name the coupling", "program": "dft"}, "notes": ["HSE06's band edges were sought on its k-mesh, at points where the ground state's bands lie at or near their edges, and where its own levels pointed to a narrower gap. So a place that symmetry doesn't fix is usually taken from those bands, and is only rough.", "The change that spin–orbit coupling makes to the gap is from HSE06 made self-consistent with it.", "In our tests on 16 gaps under 4 eV, HSE06 with the coupling was 0.2 eV narrower than measured on average, and it can be 1 eV narrower in an ionic crystal.", "Coordinates of k are in the reciprocal axes of the conventional cell."], "values": {"band_gap_eV": 0.38, "gap_type": "indirect", "valence_top_at": "Γ", "conduction_bottom_at": "zone-boundary point k = (0, 0, 1)", "least_direct_gap_eV": 0.53, "least_direct_gap_at": "near k = (0, 0, 0.78)", "band_gap_with_spin_orbit_eV": 0.25, "least_direct_gap_with_spin_orbit_eV": 0.53}, "structure": {"cell": {"a": 4.691, "b": 6.639, "c": 14.049}, "sites": [["Mg", "4g", 0, 0.2618, 0], ["Mg", "8l", 0, 0.2435, 0.3393], ["Sn", "4i", 0, 0, 0.1662], ["Ge", "2c", 0.5, 0.5, 0]], "relaxed_in": "r²SCAN", "starting_structure": "a calculated one from the Alexandria database"}, "ground_state": {"method": "r²SCAN", "program": "dft", "energy_above_hull_meV_per_atom": 9, "band_gap_eV": 0.32, "band_gap_with_spin_orbit_eV": 0.22, "magnetic_order": "none"}, "notes_on_the_results": {"on_the_method": {"known_error": "In our tests on 27 semiconductors to which it gave under 1 eV, HSE06 missed the measured gap by 0.2 eV on average."}}, "run_times": {"this_property": ["HSE06 single point with band energies, 2 runs (9 atoms): 10 s (16 k-points, bands at 1 k-point) and 23 s (72 k-points, bands at 2 k-points) on 16 vCPUs (AMD EPYC).", "HSE06+SOC single point with band energies (9 atoms, 16 k-points, bands at 1 k-point): 32 s on 16 vCPUs (AMD EPYC).", "Together these used 17 vCPU-minutes."]}}